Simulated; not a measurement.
{"formula": "C15H12N2O2S", "space_group": "P2_1", "property": "refractive index and optical absorption", "method": {"name": "r²SCAN+rVV10 by independent particles, moved to HSE06's gap, without excitons, local fields, phonons or spin–orbit coupling", "program": "dft", "known_error": "In our tests on three crystals of molecules or rare-gas atoms the refractive index was 6 to 9% too high, partly because their relaxed cells are denser than the measured ones."}, "notes": ["Local fields, which are strong in a molecule or a molecular ion, would lower the index most along its bonds, and can halve the birefringence, though they hardly changed a carbonate's.", "The onsets rest on HSE06's gap, which is too narrow in such crystals, and leave out excitons, which lower a real edge and so take back much of that error, or reverse it. In our two tests, that gap lay 0.3 and 0.4 eV above the measured edge of absorption.", "Coordinates of k are in the reciprocal axes of the conventional cell.", "The remaining notes are on the crystal's structure and ground state.", "In a crystal of molecules, the gap in r²SCAN+rVV10 was typically 35 to 45% narrower than by G₀W₀ in our tests."], "structure": {"cell": {"a": 9.818, "b": 6.312, "c": 10.353, "beta": 98.63}, "sites": [["C", "2a", 0.0217, 0, 0.1114], ["C", "2a", 0.0439, 0.7936, 0.763], ["C", "2a", 0.0576, 0.1785, 0.1896], ["C", "2a", 0.0922, 0.796, 0.4283], ["C", "2a", 0.1138, 0.4358, 0.9181], ["C", "2a", 0.1817, 0.7312, 0.7919], ["C", "2a", 0.2156, 0.5525, 0.8694], ["C", "2a", 0.2648, 0.5367, 0.4136], ["C", "2a", 0.29, 0.8466, 0.7401], ["C", "2a", 0.3104, 0.6411, 0.3091], ["C", "2a", 0.323, 0.3427, 0.4575], ["C", "2a", 0.4132, 0.549, 0.2485], ["C", "2a", 0.4243, 0.2517, 0.3959], ["C", "2a", 0.4578, 0.6012, 0.8617], ["C", "2a", 0.4684, 0.3548, 0.2907], ["H", "2a", 0.0108, 0.8209, 0.4871], ["H", "2a", 0.0195, 0.9325, 0.7026], ["H", "2a", 0.0465, 0.7725, 0.3264], ["H", "2a", 0.1011, 0.9096, 0.0735], ["H", "2a", 0.1427, 0.2985, 0.9785], ["H", "2a", 0.1647, 0.2254, 0.2121], ["H", "2a", 0.1602, 0.9339, 0.4361], ["H", "2a", 0.2695, 0.7938, 0.2751], ["H", "2a", 0.2883, 0.2643, 0.5397], ["H", "2a", 0.3758, 0.3728, 0.9642], ["H", "2a", 0.45, 0.6305, 0.1683], ["H", "2a", 0.4688, 0.1005, 0.4294], ["O", "2a", 0.1646, 0.6107, 0.4788], ["O", "2a", 0.2714, 1.0054, 0.6735], ["N", "2a", 0.3519, 0.4967, 0.9012], ["N", "2a", 0.4244, 0.7593, 0.771], ["S", "2a", 0.3798, 0.0393, 0.0737]], "relaxed_in": "r²SCAN+rVV10", "starting_structure": "a measured one from the Crystallography Open Database"}, "values": {"refractive_index_at_long_wavelengths": 1.85, "electronic_permittivity": 3.43, "refractive_index_at_589_nm": 1.92, "refractive_index_at_589_nm_by_polarisation": {"nearly perpendicular to the ab plane": 1.77, "along b": 1.87, "at 5° from a": 2.1}, "birefringence_at_long_wavelengths": 0.283, "birefringence_at_589_nm": 0.337, "abbe_number": 16, "onset_of_direct_absorption_at_1_per_μm_eV": 3.76, "onset_above_band_gap_eV": 0.06, "onset_of_direct_absorption_at_10_per_μm_eV": 4.14, "direct_absorption_at_589_nm_per_μm": 0, "efficiency_of_an_ideal_solar_cell_0.5_μm_thick_by_direct_absorption_percent": 0.3}, "ground_state": {"method": "r²SCAN+rVV10", "program": "dft", "energy_above_hull_meV_per_atom": 210, "magnetic_order": "none"}, "notes_on_the_results": {"notes": ["Every transition is moved up by 0.82 eV, which makes the least direct gap 3.76 eV, as in HSE06. The band gap in HSE06 is 3.70 eV, and without phonons nothing is absorbed between the two.", "The transition across r²SCAN+rVV10's least direct gap, at a point near k = (0, 0.29, 0), is weak: its Kane energy 2|p|²/m is 0.03 eV, as a mean over polarisations. That is summed over the 2 transitions within about 0.03 eV of the lowest. The first transition at that point whose mean Kane energy is 1 eV or more lies 0.72 eV higher.", "Up to 11 eV, the mean ε₂, smoothed by 0.1 eV, has peaks of 5.0 at 4.5 eV, 5.6 at 5.4 eV and 3.4 at 6.5 eV."]}, "run_times": {"this_property": ["HSE06 single point with band energies (64 atoms, 18 k-points, bands at 8 k-points): 65 s on 32 vCPUs (Intel Xeon).", "r²SCAN+rVV10 single point with independent-particle optics (64 atoms, 32 k-points, 16-point k-mesh for the optics, 254 bands, k·p interpolation between the k-points): 81 s on 16 vCPUs (Intel Xeon).", "r²SCAN+rVV10 single point with independent-particle optics (64 atoms, 32 k-points, 1 k-point for the optics, 90 empty bands): 32 s on 16 vCPUs (AMD EPYC).", "Together these used 65 vCPU-minutes."]}}